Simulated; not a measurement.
{"formula": "FeSi2", "space_group": "Cmce", "property": "relaxed structure and ground state", "method": {"name": "MS2", "program": "VASP 6.6.1", "in_general": "The crystal is relaxed with density functional theory in VASP, a plane-wave PAW code, using MS2, a meta-GGA functional, with spin. DFT starts from a learned potential's guess (PET-MAD or PET-OMat) where that lies near the starting structure, and from the starting structure too where the guess goes far. A few collinear magnetic orders are tried wherever a moment survives, and the relaxation keeps the starting symmetry unless such an order lowers it. All this is at 0 K, for perfectly ordered crystals, without zero-point energy, spin–orbit coupling, a Hubbard U or long-range dispersion forces. VASP gives the energies, forces and stresses, and our own optimiser moves the atoms and the cell, with the stress corrected for the finite cutoff. In our tests, runs on one structure settled in states up to 0.17 eV per atom apart, and volumes were up to 8% too small."}, "values": {"volume_Å3_per_atom": 12.18, "density_g_per_cm3": 5.09, "formation_energy_eV_per_atom": -0.238, "band_gap_eV": 1.26, "least_direct_gap_eV": 1.3, "magnetic_order": "none"}, "structure": {"cell": {"a": 9.777, "b": 7.685, "c": 7.784}, "sites": [["Fe", "8d", 0.2155, 0, 0], ["Fe", "8f", 0, 0.192, 0.1818], ["Si", "16g", 0.1271, 0.0453, 0.7268], ["Si", "16g", 0.1284, 0.2259, 0.4462]], "relaxed_in": "MS2", "starting_structure": "a measured one from the Crystallography Open Database", "before_relaxation": {"space_group": "Cmce", "cell": {"a": 9.863, "b": 7.791, "c": 7.833}, "sites": [["Fe", "8d", 0.2146, 0, 0], ["Fe", "8f", 0, 0.1914, 0.1851], ["Si", "16g", 0.1273, 0.045, 0.7261], ["Si", "16g", 0.1282, 0.2254, 0.4488]]}}, "measured": ["Measured at an unlisted temperature: a = 9.863 Å, b = 7.791 Å and c = 7.833 Å (Dusausoy et al., Acta Crystallographica B 27, 1209, 1971; COD 2106045). The relaxed volume is 2.8% smaller. In the measured cell, the relaxed fractional coordinates put every atom within 0.03 Å of its measured place."], "notes_on_the_results": {"notes": ["Relaxed FeSi₂: space group Cmce, 24 atoms in the primitive cell, 12.18 Å³ per atom, 5.09 g/cm³", "Neighbours: Fe1 has 8 Si at 2.31 to 2.37 Å and 2 Fe at 2.94 Å. Fe2 has 8 Si at 2.31 to 2.43 Å and 2 Fe at 2.94 Å. Si1 has 4 Fe (2 at 2.32, 1 at 2.37 and 1 at 2.40 Å) and 5 Si at 2.43 to 2.59 Å. Si2 has 4 Fe (2 at 2.31, 1 at 2.35 and 1 at 2.43 Å) and 5 Si at 2.45 to 2.59 Å.", "Formation energy: −0.238 eV per atom, from ferromagnetic bcc Fe (space group Im-3m) and Si (space group Fd-3m).", "Magnetism: no moments survive from a start with parallel spins.", "Band gap (MS2): 1.26 eV, indirect, from the zone-boundary point k = (1, 0, 0) to Γ. The least direct gap is 1.30 eV, at Γ. Here k is in the reciprocal axes of the conventional cell."]}, "run_times": {"this_calculation": ["VASP, MS2 single point (24 atoms, 16 k-points, spin-polarised, light settings): 19 min on 4 vCPUs (AMD EPYC).", "VASP, MS2 single point (24 atoms, 72 k-points): 3.9 min on 16 vCPUs (Intel Xeon).", "The learned potential PET-OMat, finite-difference Hessian to precondition DFT's relaxation (24 atoms): 10 s on 4 vCPUs (AMD EPYC).", "VASP, MS2 relaxation (24 atoms, 16 k-points, 4 steps): 9.2 min on 16 vCPUs (Intel Xeon).", "VASP, MS2 single point with band energies (24 atoms, 36 k-points, bands at 61 k-points): 9.9 min on 16 vCPUs (Intel Xeon).", "Together these used 7.4 vCPU-hours."]}}